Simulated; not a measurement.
{"formula": "Hf6InSb2", "space_group": "P-62m", "property": "plasma frequency and Fermi velocity", "method": {"name": "r²SCAN", "program": "The DFT code and BoltzTraP2 26.3.1", "known_error": "In our tests on 28 metals, its plasma frequencies missed the measured ones by 13% in the median and were mostly too high, most of all in the magnets Fe and FeSn, at 1.7 and 2.6 times the measured."}, "notes": ["BoltzTraP2 interpolated the bands from 108 irreducible k-points. The sums over the Fermi surface are at 300 K, without spin–orbit coupling. The plasma frequency is Drude's, unscreened. All electrons are taken to have one mean free path λ, which isn't calculated. Correlations that make electrons heavier are left out."], "structure": {"cell": {"a": 7.609, "c": 3.949}, "sites": [["Hf", "3f", 0.407, 0, 0], ["Hf", "3g", 0.745, 0, 0.5], ["In", "1a", 0, 0, 0], ["Sb", "2d", "1/3", "2/3", 0.5]], "relaxed_in": "r²SCAN", "starting_structure": "a calculated one from the Alexandria database"}, "values": {"plasma_frequency_eV": 2.26, "rms_fermi_velocity_1e5_m_per_s": 3.9, "resistivity_times_mean_free_path_1e-16_ohm_m2": 39.1, "lowest_plasma_frequency_eV": 1.49, "highest_plasma_frequency_eV": 3.31, "resistivity_times_mean_free_path_along_best_axis_1e-16_ohm_m2": 18.6, "resistivity_times_mean_free_path_along_worst_axis_1e-16_ohm_m2": 86.7}, "ground_state": {"method": "r²SCAN", "program": "dft", "energy_above_hull_meV_per_atom": 49, "magnetic_order": "none"}, "notes_on_the_results": {"notes": ["The plasma frequency is 1.49 eV in the ab plane and 3.31 along c, with a root mean square of 2.26. On their own k-mesh, these sums have 0.28 states per eV and atom at the Fermi level.", "The resistivity times λ is 86.7 × 10⁻¹⁶ Ω m² in the ab plane and 18.6 along c, with a harmonic mean of 39.1."]}, "run_times": {"this_property": ["r²SCAN single point with band energies, 2 runs (9 atoms, 250 k-points): 17 s (bands at 49 k-points) and 71 s (bands at 108 k-points) on 4 vCPUs.", "r²SCAN single point with band energies (9 atoms, 250 k-points, bands at 320 k-points): 38 s on 16 vCPUs (AMD EPYC).", "BoltzTraP2, band interpolation and Boltzmann transport, 2 runs (9 atoms, 5 bands): 2 s (108 irreducible k-points) and 4 s (49 irreducible k-points) on 4 vCPUs (AMD EPYC).", "Together these used 16 vCPU-minutes."]}}